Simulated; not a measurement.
{"formula": "Pd(SO4)2", "space_group": "C2/m", "property": "band gap", "method": {"name": "HSE06, without phonons or spin–orbit coupling, but for the values that name the coupling", "program": "dft", "known_error": "We have no test on such crystals, and in our tests on nine compounds of Pd, Pt or Ir without moments, none an oxide, fluoride or chloride, HSE06 missed the measured gap by 0.3 eV on average, either way."}, "notes": ["If this gap lies between the filled and the empty d levels of Pd, excitations within that shell can absorb light far below it.", "HSE06's band edges were sought on its k-mesh, at points where the ground state's bands lie at or near their edges, and where its own levels pointed to a narrower gap. So a place that symmetry doesn't fix is usually taken from those bands, and is only rough.", "Coordinates of k are in the reciprocal axes of the conventional cell."], "caution": "The crystal's structure or ground state is in some doubt; see the notes after the results.", "structure": {"cell": {"a": 9.518, "b": 6.59, "c": 4.55, "beta": 100.8}, "sites": [["Pd", "2a", 0, 0, 0], ["S", "4i", 0.1966, 0, 0.6576], ["O", "4i", 0.1748, 0, 0.321], ["O", "4i", 0.3467, 0, 0.7636], ["O", "8j", 0.115, 0.1754, 0.7654]], "relaxed_in": "r²SCAN+rVV10", "starting_structure": "a calculated one from the Alexandria database"}, "values": {"band_gap_eV": 2.82, "gap_type": "indirect", "valence_top_at": "Γ", "conduction_bottom_at": "zone-boundary point k = (1, 0, −0.5)", "least_direct_gap_eV": 3.13, "least_direct_gap_at": "near k = (0.75, 0.25, 0.38)", "band_gap_with_spin_orbit_eV": 2.82}, "ground_state": {"method": "r²SCAN+rVV10", "program": "dft", "energy_above_hull_meV_per_atom": 0, "band_gap_eV": 1.58, "magnetic_order": "none"}, "notes_on_the_results": {"notes": ["Spin–orbit coupling doesn't change the gap in r²SCAN on this structure, and so is taken not to change HSE06's.", "The remaining notes are on the crystal's structure and ground state.", "Learned potentials relaxed some other structures of this formula and put them higher, and DFT didn't calculate them, so one may still be lower."]}, "run_times": {"this_property": ["HSE06 single point with band energies (11 atoms, 64 k-points, bands at 3 k-points): 16 s on 16 vCPUs (AMD EPYC).", "r²SCAN single point, 2 runs (11 atoms): 9 s (64 k-points) and 20 s (288 k-points) on 4 vCPUs (AMD EPYC).", "r²SCAN single point with band energies (11 atoms, 64 k-points, bands at 137 k-points): 9 s on 16 vCPUs (AMD EPYC).", "r²SCAN single point with band energies (11 atoms, 64 k-points, bands at 21 k-points): 12 s on 4 vCPUs (AMD EPYC).", "r²SCAN+SOC single point with band energies (11 atoms, 64 k-points, with a search for the band edges over many further k-points): 15 s on 16 vCPUs (AMD EPYC).", "Together these used 13 vCPU-minutes.", "Of these, the runs added for a study of the band edges with spin–orbit coupling (methods run: r²SCAN, r²SCAN+SOC) used 9.1 vCPU-minutes.", "A calculation may also rest on runs that weren't added for it."]}}